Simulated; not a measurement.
{"formula": "YInSeS", "space_group": "R3m", "property": "effective masses", "method": {"name": "r²SCAN+rVV10 without spin–orbit coupling or phonons, as the bare bands' conductivity masses, averaged over each edge's carriers at 300 K", "program": "The DFT code and BoltzTraP2 26.3.1", "known_error": "In our tests against HSE06 with spin–orbit coupling, r²SCAN's mean masses were 8% off for the electrons of 12 semiconductors and 13% off for the holes of nine, which were mostly too light."}, "notes": ["A carrier's mass is the harmonic mean over directions.", "The distance to the next band is the least at one k-point, among the states within 0.1 eV of the edge.", "Spin–orbit coupling on its heavy atoms can change the masses markedly.", "Coordinates of k are in the reciprocal axes of the conventional cell."], "caution": "The crystal's structure or ground state is in some doubt; see the notes after the results.", "values": {"electron_mass_mₑ": 0.82, "electron_masses_by_direction_mₑ": {"in the ab plane": 0.75, "along c": 1.0}, "electron_density_of_states_mass_mₑ": 2.2, "effective_density_of_conduction_states_at_300_K_per_cm3": 8.2e+19, "conduction_bottom_at": "zone-boundary point k = (0, 0.5, 1)", "distance_to_the_next_conduction_band_eV": 0.53, "hole_mass_mₑ": 0.34, "hole_masses_by_direction_mₑ": {"in the ab plane": 0.6, "along c": 0.18}, "hole_density_of_states_mass_mₑ": 0.39, "effective_density_of_valence_states_at_300_K_per_cm3": 6.1e+18, "valence_top_at": "zone-boundary point k = (0, 0, 1.5)", "distance_to_the_next_valence_band_eV": 1.25}, "structure": {"cell": {"a": 4.032, "c": 23.088}, "sites": [["Y", "3a", 0, 0, 0], ["In", "3a", 0, 0, 0.169], ["Se", "3a", 0, 0, 0.591], ["S", "3a", 0, 0, 0.3925]], "relaxed_in": "r²SCAN+rVV10", "starting_structure": "a calculated one from the Alexandria database"}, "ground_state": {"method": "r²SCAN+rVV10", "program": "dft", "energy_above_hull_meV_per_atom": 86, "magnetic_order": "none"}, "notes_on_the_results": {"notes": ["The remaining notes are on the crystal's structure and ground state.", "At its size, the gap in r²SCAN+rVV10 is typically 20 to 40% too narrow, by our tests, and can be under half the real one."]}, "run_times": {"this_property": ["r²SCAN+rVV10 single point with band energies, 6 runs (4 atoms, 100 k-points): from 9 s (bands at 58 k-points) to 23 s (bands at 320 k-points) on 4 vCPUs (AMD EPYC), summing to 95 s.", "BoltzTraP2, band interpolation and Boltzmann transport (4 atoms, 2 bands, 648 irreducible k-points): 37 s on 4 vCPUs (Intel Xeon).", "Together these used 8.8 vCPU-minutes."]}}